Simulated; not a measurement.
{"formula": "CrNbO4", "space_group": "P2/c", "property": "magnetic ground state among collinear orders", "method": {"name": "r²SCAN+U (U = 1 eV on Cr)", "program": "dft", "known_error": "On oxides and halides with a U in our tests, it told rightly whether a magnet has a net moment or is an antiferromagnet in 158 of 184, missed measured ordered moments by 0.3 μB on average, and gave an order to 10 of 11 that really have none. Its competing phases and elements may have used any of our builds. Put on one zero, their energies agreed within 0.13 meV per atom in nine of ten, but about one magnetic run in fifty ended in another state."}, "notes": ["The moments are spins alone, and a site's is that within a sphere whose radius is about 0.4 of its atom's shortest bond.", "In our tests on oxides, the gap in r²SCAN with a U missed measured ones by 0.5 eV on average, and was about as often too wide as too narrow."], "caution": "Some of these results are doubtful; see the notes after them.", "structure": {"cell": {"a": 4.594, "b": 5.578, "c": 5, "beta": 91.07}, "sites": [["Cr", "2e", 0, 0.1505, 0.25], ["Nb", "2f", 0.5, 0.6783, 0.25], ["O", "4g", 0.2289, 0.1138, 0.9196], ["O", "4g", 0.2729, 0.3855, 0.4206]], "relaxed_in": "r²SCAN+U (U = 1 eV on Cr)", "starting_structure": "a calculated one from the Alexandria database"}, "values": {"magnetic_order": "antiferromagnetic", "kind_of_order_is_decided_in_this_method": true, "net_moment_μB_per_formula_unit": 0.0, "site_moments_μB": {"Cr": [2.43, -2.43]}, "list_of_orders": [{"order": "the ground state's order (spins opposed in none of the Cr–Cr pairs at 3.01 Å, all at 4.59 Å, none at 4.63 Å, all at 5.53 Å and none at 5.58 Å)", "energy_meV_per_magnetic_atom": -2.4}, {"order": "spins opposed in none of the Cr–Cr pairs at 3.01 Å, none at 4.59 Å, all at 4.63 Å, none at 5.53 Å and all at 5.58 Å", "energy_meV_per_magnetic_atom": -1.6}, {"order": "spins opposed in none of the Cr–Cr pairs at 3.01 Å, all at 4.59 Å, all at 4.63 Å, all at 5.53 Å and all at 5.58 Å", "energy_meV_per_magnetic_atom": -1.2}, {"order": "parallel spins", "energy_meV_per_magnetic_atom": 0}, {"order": "spins opposed in all of the Cr–Cr pairs at 3.01 Å, all at 4.59 Å, none at 4.63 Å, none at 5.53 Å and all at 5.58 Å", "energy_meV_per_magnetic_atom": 3.4}]}, "ground_state": {"method": "r²SCAN+U", "program": "dft", "energy_above_hull_meV_per_atom": 0}, "notes_on_the_results": {"notes": ["By their coarse meshes of k-points, the list's energies can be several meV off.", "Spins are parallel out to 3.01 Å, and opposed in all of the Cr–Cr pairs at 4.59 Å and in none at 4.63 Å. The spins form alternating (100) layers, 4.6 Å apart.", "This is the lowest state found from 13 collinear starts. The list's distances and energies, per Cr, are from rougher runs with fewer k-points, on the structure relaxed from parallel spins. With the full k-points, and relaxed only where that promised a gain, this state lies 2.4 meV per Cr below parallel spins. Relaxing this order promised next to no gain, so its structure is the one to which the parallel start relaxed. The list leaves out further states, from +1.4 up."]}}